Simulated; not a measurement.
{"material": "amorphous SiO₂/largely crystalline HfO₂ with an oxide layer of Gd, at 10.9×10¹⁴ cations/cm²", "family": "thinner and thicker dipole layers between amorphous silica and largely crystalline hafnia", "design": {"dopant": "Gd", "codopant": null, "share": 50, "cations": 12}, "added_cations_1e14_per_cm2": {"Gd": 10.88}, "method": "Learned potentials made this structure. NEP89 quenched the two films, and PET-MAD relaxed them, and then, with every mass set to 25 u, melted the middle of the stack at 5000 K, held it at 3200 K for 4.5 ps, cooled it to 1400 K in 9 ps and then to 100 K, and relaxed it. r²SCAN in VASP at 420 eV (PAW, Γ point, dipole correction) then relaxed it for up to 12 steps, towards 0.12 eV/Å. Atoms tagged 0 stayed where the potentials put them, and those tagged 2 moved as one body. A threshold shift is the vacuum step of a blank, which is the same stack with a layer of HfO₂, less this stack's. The learned potential is poor for open 4f shells, so it melted Y in place of Gd, and only the DFT relaxation tells the two apart. There Gd is trivalent, with its 4f electrons held in the core, so their levels are left out of the gap. Our DFT code has no PAW file of Eu, Gd or Yb with 4f in the core, so VASP calculated these cells. The undoped ones are our DFT code's. The blank's layer has as many cations as this one. What HSE06 adds to the blank is taken from a blank with eight. No cell was tested for whether bonds still join the silica to the hafnia.", "check_against_measurements": "At this dose the method failed its check. With La, Al and Y, mean shifts from the blank were 0.37 V off, where predicting no shift gives 0.29, though the three came out in the measured order. From the stack with no layer, which wasn't the check's zero, they were 0.20 V off. The measured values were interpolated or scaled from other doses, and the other elements and quantities are unchecked at this one. Measured with Gd alone, in other stacks: about −0.35 V from a cap of unknown dose, though +0.11 V without the gate's silicon overlayer (Caraveo-Frescas et al., Applied Physics Letters, 2012).", "limits": "There is no silicon channel, gate metal or fixed charge, and the layer was put at the interface by hand. The potentials have no explicit long-range electrostatics. PET-MAD's energies favour large dipoles more than r²SCAN's do, so it probably exaggerates differences between layers. The slab's free faces can set its gap. The melt's height is fixed by an assumed volume for each oxide, which the added thickness mostly repeats.", "note": "This is one small glass. Its step scatters from glass to glass by 0.6 to 1.2 V, depending on the layer, so only the mean of many is a prediction. A state's shares are of its weight inside VASP's PAW spheres, and another division would give other shares.", "zero_of_the_shifts": "The blank only adds HfO₂ to HfO₂, which should shift nothing, yet its vacuum step lies 0.41 ± 0.05 V from that of the stack with no layer, for an unknown cause. So the zero of these shifts is unsure by about that much, and those from the blank were mostly more negative than the measured ones.", "threshold_shift_of_all_cells_V": {"mean": -0.701, "standard_error": 0.078, "cells": 128, "mean_from_the_stack_with_no_layer": -0.291}, "r2SCAN": {"vacuum_step_hafnia_less_silica_eV": -0.077, "slab_gap_eV": 3.911, "highest_filled_state_shares": {"O": 0.85, "Si": 0.0, "Hf": 0.04, "Gd": 0.11}, "lowest_empty_state_shares": {"O": 0.27, "Si": 0.04, "Hf": 0.43, "Gd": 0.26}, "threshold_shift_V": -2.052, "largest_force_left_eV_per_angstrom": 0.136, "dopants": {"Gd": {"effective_coordination_number": 5.33, "oxygen_bond_angstrom": 2.298, "share_of_its_oxygens_on_Si": 0.22, "share_of_its_oxygens_on_Hf": 0.62}}, "Si_O_Si_bridges": 45, "oxygens_on_one_Si": 6, "O_O_bonds": 0}, "structure_from_the_learned_potentials": {"cell_angstrom": [10.5, 10.5, 31.0], "elements": "O Si O O O O O O O O O O O Si Si Si O O Si Si O O O O Si Si O Si Si O Si O Si O O O O Si O Si Si O O O Si O O O O O Si O O O O O O O Si O Si O Si O O Si Si Si Si O O O O Hf O O O Hf O O O Hf O O Hf O O Hf Hf O O Hf O O O O Hf O O O O Hf Hf O Hf O Hf Hf O Hf O O O Hf O O Hf O O Hf O O O Hf Hf O Hf O O O O Hf Hf O O Hf O O O O O Hf O O Gd O Gd O O O O O Gd O O O Gd O O Gd Gd O O O O Gd Gd O Gd Gd Gd O Gd O", "tags": "100110001110111100110010000011100110110001111101011010011110000111001100121121222111221122211111122121222221211212221121221121112212211221112221111111111111111111111111111111", "positions_angstrom": [[6.074, 8.773, 13.556], [8.002, 7.991, 6.25], [7.133, 3.147, 7.621], [7.835, 6.613, 9.666], [1.152, 4.925, 10.477], [8.863, 3.274, 5.714], [6.727, 7.056, 5.864], [1.797, 2.548, 8.7], [9.19, 8.635, 13.146], [3.24, 7.424, 13.767], [3.08, 6.514, 11.167], [3.029, 1.208, 6.786], [0.096, 2.01, 13.37], [5.525, 9.888, 12.537], [9.804, 2.727, 12.198], [3.221, 6.198, 12.775], [7.755, 9.486, 5.589], [6.931, 1.698, 5.365], [4.944, 4.373, 11.499], [2.736, 0.574, 13.354], [6.109, 5.636, 7.997], [7.339, 0.576, 7.725], [10.326, 2.401, 10.709], [2.779, 5.827, 8.602], [5.842, 5.8, 6.41], [6.678, 1.872, 8.492], [9.803, 2.257, 8.169], [6.895, 0.259, 6.166], [4.325, 8.932, 9.742], [1.752, 5.411, 13.051], [0.549, 5.396, 11.898], [10.271, 7.116, 8.382], [10.006, 3.238, 6.851], [0.715, 9.28, 11.724], [5.656, 3.013, 11.978], [5.298, 10.439, 6.168], [5.951, 5.298, 10.652], [6.865, 1.997, 11.625], [10.113, 4.796, 7.297], [2.876, 5.554, 7.002], [8.895, 7.682, 9.04], [7.088, 1.92, 10.036], [8.198, 2.545, 12.348], [5.142, 9.577, 10.993], [9.885, 8.381, 11.745], [2.412, 0.674, 11.746], [8.03, 8.326, 7.835], [3.674, 4.089, 10.51], [1.516, 6.285, 6.417], [4.228, 10.367, 13.414], [1.712, 10.08, 10.76], [4.183, 9.732, 8.334], [6.574, 0.616, 12.386], [0.881, 2.665, 6.202], [4.234, 6.1, 6.279], [9.182, 8.653, 10.302], [2.82, 1.949, 14.167], [2.764, 8.982, 10.202], [2.684, 5.319, 10.108], [3.01, 3.944, 6.809], [10.464, 6.344, 6.958], [6.355, 4.455, 5.594], [4.367, 0.51, 7.372], [10.019, 4.325, 12.486], [0.87, 0.326, 9.573], [6.253, 6.332, 9.443], [2.219, 2.569, 7.12], [7.271, 3.165, 6.009], [0.43, 1.877, 9.306], [5.171, 7.562, 9.471], [9.401, 7.14, 5.952], [5.075, 1.674, 8.274], [0.763, 9.759, 18.293], [9.154, 10.129, 25.208], [6.23, 9.138, 16.598], [5.575, 1.232, 15.956], [5.654, 8.666, 23.814], [8.954, 3.272, 21.335], [2.154, 0.888, 23.628], [2.154, 3.414, 23.816], [7.404, 0.923, 25.583], [6.403, 7.447, 17.712], [8.675, 0.009, 17.998], [8.332, 0.576, 15.025], [7.403, 7.547, 24.104], [3.902, 6.173, 25.575], [10.472, 4.086, 18.289], [2.532, 8.878, 18.086], [2.154, 10.131, 25.209], [3.905, 8.981, 25.635], [9.152, 0.883, 23.625], [5.603, 1.298, 21.337], [3.933, 2.39, 21.958], [10.201, 6.896, 18.397], [4.385, 10.199, 21.276], [4.581, 4.982, 18.984], [6.268, 3.767, 18.648], [3.904, 0.923, 25.579], [2.154, 8.664, 23.817], [2.357, 8.073, 19.968], [5.654, 6.14, 23.622], [2.199, 3.105, 21.268], [3.904, 2.298, 24.108], [9.154, 3.409, 23.819], [5.654, 4.882, 25.204], [7.401, 3.733, 25.634], [3.902, 7.549, 24.106], [9.511, 8.737, 17.784], [7.403, 8.981, 25.631], [3.797, 5.288, 17.069], [1.843, 2.117, 19.671], [0.405, 3.73, 25.634], [3.934, 7.691, 21.937], [5.655, 10.132, 25.208], [9.155, 8.66, 23.816], [0.401, 6.171, 25.584], [5.715, 8.554, 21.091], [5.815, 6.498, 20.634], [9.157, 6.133, 23.623], [7.811, 6.302, 20.387], [2.148, 6.137, 23.625], [3.904, 3.732, 25.634], [7.547, 7.845, 21.891], [0.698, 5.522, 19.356], [0.403, 7.544, 24.109], [2.275, 5.044, 20.762], [3.727, 6.47, 20.154], [2.473, 6.17, 18.382], [0.404, 8.98, 25.635], [7.403, 6.174, 25.575], [2.624, 4.124, 16.03], [2.153, 4.881, 25.207], [7.403, 2.296, 24.109], [9.661, 5.297, 20.77], [5.585, 1.983, 19.451], [0.404, 2.295, 24.108], [5.654, 3.415, 23.813], [5.092, 3.718, 16.893], [2.497, 7.984, 16.333], [9.31, 1.672, 20.291], [5.656, 0.889, 23.627], [9.154, 4.88, 25.208], [0.402, 0.921, 25.579], [0.396, 2.797, 22.047], [7.33, 2.418, 15.331], [7.373, 4.218, 20.415], [9.148, 5.37, 16.825], [7.285, 5.597, 18.265], [8.162, 7.447, 16.545], [6.844, 10.247, 20.724], [0.268, 5.884, 15.446], [4.442, 5.127, 12.859], [0.782, 3.779, 14.907], [7.821, 8.017, 19.187], [7.404, 2.134, 22.061], [4.858, 8.18, 19.073], [7.875, 8.974, 14.87], [3.56, 10.334, 17.219], [10.113, 8.981, 15.844], [4.339, 8.865, 15.346], [3.557, 2.003, 16.271], [9.072, 3.728, 15.421], [0.229, 9.204, 21.7], [4.99, 6.761, 16.398], [1.844, 9.986, 14.186], [6.522, 0.536, 17.868], [0.045, 1.665, 18.434], [0.893, 1.882, 16.375], [1.075, 7.695, 14.735], [0.022, 0.519, 15.008], [2.324, 9.42, 21.658], [7.488, 2.588, 17.549], [8.921, 10.2, 21.634], [10.39, 6.83, 11.792]]}, "structure_after_r2SCAN": {"cell_angstrom": [10.5, 10.5, 31.0], "elements": "O Si O O O O O O O O O O O Si Si Si O O Si Si O O O O Si Si O Si Si O Si O Si O O O O Si O Si Si O O O Si O O O O O Si O O O O O O O Si O Si O Si O O Si Si Si Si O O O O Hf O O O Hf O O O Hf O O Hf O O Hf Hf O O Hf O O O O Hf O O O O Hf Hf O Hf O Hf Hf O Hf O O O Hf O O Hf O O Hf O O O Hf Hf O Hf O O O O Hf Hf O O Hf O O O O O Hf O O Gd O Gd O O O O O Gd O O O Gd O O Gd Gd O O O O Gd Gd O Gd Gd Gd O Gd O", "tags": "100110001110111100110010000011100110110001111101011010011110000111001100121121222111221122211111122121222221211212221121221121112212211221112221111111111111111111111111111111", "positions_angstrom": [[5.967, 8.854, 13.492], [8.002, 7.991, 6.25], [7.133, 3.147, 7.621], [7.837, 6.616, 9.669], [1.116, 5.04, 10.458], [8.863, 3.274, 5.714], [6.727, 7.056, 5.864], [1.797, 2.548, 8.7], [9.101, 8.808, 13.068], [3.208, 7.591, 13.655], [3.112, 6.579, 11.112], [3.029, 1.208, 6.786], [0.089, 2.035, 13.317], [5.473, 9.995, 12.491], [9.803, 2.781, 12.169], [3.224, 6.323, 12.733], [7.755, 9.486, 5.589], [6.931, 1.698, 5.365], [4.914, 4.419, 11.518], [2.675, 0.751, 13.318], [6.109, 5.636, 7.997], [7.339, 0.576, 7.725], [10.326, 2.455, 10.682], [2.779, 5.827, 8.602], [5.842, 5.8, 6.41], [6.678, 1.872, 8.492], [9.803, 2.257, 8.169], [6.895, 0.259, 6.166], [4.331, 8.959, 9.749], [1.751, 5.54, 13.0], [0.521, 5.487, 11.89], [10.271, 7.116, 8.382], [10.006, 3.238, 6.851], [0.728, 9.26, 11.717], [5.644, 3.068, 11.998], [5.298, 10.439, 6.168], [5.931, 5.303, 10.636], [6.858, 2.062, 11.625], [10.113, 4.796, 7.297], [2.876, 5.554, 7.002], [8.895, 7.682, 9.04], [7.062, 1.956, 10.033], [8.194, 2.648, 12.288], [5.165, 9.676, 10.934], [9.835, 8.457, 11.722], [2.319, 0.786, 11.707], [8.03, 8.326, 7.835], [3.628, 4.114, 10.554], [1.516, 6.285, 6.417], [4.184, 10.56, 13.311], [1.695, 10.117, 10.767], [4.183, 9.732, 8.334], [6.584, 0.677, 12.372], [0.881, 2.665, 6.202], [4.234, 6.1, 6.279], [9.176, 8.7, 10.257], [2.796, 2.138, 14.111], [2.778, 9.044, 10.224], [2.669, 5.358, 10.115], [3.01, 3.944, 6.809], [10.464, 6.344, 6.958], [6.355, 4.455, 5.594], [4.367, 0.51, 7.372], [10.046, 4.371, 12.476], [0.832, 0.324, 9.564], [6.249, 6.344, 9.445], [2.219, 2.569, 7.12], [7.271, 3.165, 6.009], [0.425, 1.883, 9.308], [5.184, 7.588, 9.478], [9.401, 7.14, 5.952], [5.075, 1.674, 8.274], [0.704, 9.78, 18.208], [8.935, 10.426, 24.996], [6.165, 9.349, 16.598], [5.464, 1.37, 16.017], [5.435, 8.963, 23.603], [8.756, 3.507, 21.18], [1.935, 1.186, 23.416], [1.936, 3.711, 23.605], [7.186, 1.22, 25.372], [6.311, 7.644, 17.609], [8.735, 0.211, 17.872], [8.189, 0.774, 15.0], [7.184, 7.844, 23.893], [3.684, 6.47, 25.364], [10.506, 4.269, 18.336], [2.441, 8.802, 17.986], [1.936, 10.428, 24.998], [3.686, 9.278, 25.424], [8.933, 1.18, 23.414], [5.388, 1.542, 21.171], [3.781, 2.662, 21.796], [10.105, 7.051, 18.229], [4.197, 10.439, 21.148], [4.444, 5.123, 18.849], [6.16, 3.996, 18.534], [3.686, 1.22, 25.368], [1.936, 8.961, 23.606], [2.011, 8.025, 19.919], [5.436, 6.437, 23.411], [2.008, 3.227, 21.161], [3.685, 2.595, 23.897], [8.935, 3.706, 23.608], [5.436, 5.179, 24.993], [7.182, 4.03, 25.423], [3.684, 7.846, 23.895], [9.438, 8.871, 17.681], [7.184, 9.278, 25.42], [3.759, 5.489, 16.943], [1.72, 1.908, 19.796], [0.187, 4.027, 25.423], [3.754, 7.932, 21.744], [5.436, 10.429, 24.996], [8.937, 8.957, 23.605], [0.183, 6.468, 25.373], [5.478, 8.804, 20.932], [5.682, 6.781, 20.402], [8.939, 6.43, 23.412], [7.676, 6.549, 20.258], [1.93, 6.434, 23.414], [3.686, 4.029, 25.423], [7.323, 8.18, 21.716], [0.612, 5.808, 19.332], [0.185, 7.841, 23.898], [2.178, 5.122, 20.568], [3.596, 6.619, 20.042], [2.43, 6.416, 18.23], [0.186, 9.277, 25.424], [7.185, 6.471, 25.364], [2.576, 4.27, 16.027], [1.935, 5.178, 24.996], [7.184, 2.593, 23.898], [9.508, 5.573, 20.628], [5.398, 2.268, 19.313], [0.186, 2.592, 23.897], [5.435, 3.712, 23.602], [5.175, 4.025, 16.689], [2.368, 8.026, 16.178], [9.076, 1.9, 20.16], [5.438, 1.186, 23.416], [8.936, 5.178, 24.997], [0.183, 1.218, 25.368], [0.171, 3.073, 21.868], [7.141, 2.647, 15.311], [7.204, 4.506, 20.32], [9.08, 5.459, 16.778], [7.192, 5.82, 18.21], [8.029, 7.566, 16.447], [6.581, 10.495, 20.379], [0.142, 6.004, 15.322], [4.435, 5.231, 12.855], [0.764, 3.899, 14.839], [7.733, 8.27, 19.043], [7.175, 2.387, 21.862], [4.521, 8.35, 18.943], [7.756, 9.147, 14.819], [3.354, 10.338, 17.092], [9.997, 9.084, 15.743], [4.206, 9.082, 15.308], [3.447, 2.114, 16.289], [9.072, 3.747, 15.39], [-0.038, 9.332, 21.514], [4.926, 6.99, 16.293], [1.811, 10.174, 14.18], [6.559, 0.716, 17.94], [-0.019, 1.76, 18.408], [0.911, 2.05, 16.372], [0.955, 7.828, 14.562], [-0.097, 0.679, 15.069], [2.057, 9.689, 21.373], [7.447, 2.814, 17.53], [8.655, 10.371, 21.474], [10.282, 6.887, 11.841]]}, "run_times": ["melt and quench of 2 cells with the learned potential PET-MAD, 64 runs (174 atoms): 2,160 to 6,438 s each on 4 vCPUs (AMD EPYC, Intel Xeon).", "r²SCAN relaxation in VASP, 128 runs (174 atoms): 1,332 to 7,507 s each on 16 vCPUs (AMD EPYC, Intel Xeon).", "HSE06 single point in VASP, 4 runs (174 atoms): 1,498 to 1,744 s each on 16 vCPUs (AMD EPYC)."]}